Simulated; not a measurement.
{"formula": "CsCdPbAs2", "space_group": "C2/m", "property": "electric field gradients and quadrupole couplings", "method": {"name": "r²SCAN+rVV10", "program": "dft", "known_error": "In our tests on 74 crystals, 83 quadrupole couplings of various elements lay typically 10% from the measured ones, and within 25% four times in five, though small ones can be far off."}, "notes": ["The gradients are for atoms at rest. Vzz is the tensor's principal value of largest size. A coupling is the size of eQVzz/h, for the isotope's tabulated quadrupole moment Q (Stone, IAEA, INDC(NDS)-0833, 2021). A site's number counts its element's sites in the structure's order.", "Spin–orbit coupling is left out, which can move the gradients at and beside Pb. In our tests it moved some heavy elements' by next to nothing, and Bi's in Bi₂Se₃ by over half.", "We haven't compared a gradient at Pb with measurement, so the known error doesn't cover it.", "The remaining notes are on the crystal's structure and ground state.", "Without spin–orbit coupling, the gap in r²SCAN+rVV10 of a compound of Pb, Bi or Po can be far wider than the real one, as it is in PbTe and Bi₂Te₃."], "caution": "Some of these results are doubtful; see the notes after them.", "structure": {"cell": {"a": 15.746, "b": 4.455, "c": 11.601, "beta": 131}, "sites": [["Cs", "4i", 0.149, 0, 0.1758], ["Cd", "4i", 0.1582, 0, 0.8435], ["Pb", "4i", 0.3866, 0, 0.5847], ["As", "4i", 0.0972, 0, 0.558], ["As", "4i", 0.409, 0, 0.1141]], "relaxed_in": "r²SCAN+rVV10", "starting_structure": "a calculated one from the Alexandria database"}, "values": {"sites": {"Cs": {"Vzz_1e21_V_per_m2": 2.12, "asymmetry": 0.9, "isotope": "133Cs", "quadrupole_coupling_size_MHz": 0.176, "highest_NQR_line_MHz": 0.034}, "Cd": {"Vzz_1e21_V_per_m2": -12.2, "asymmetry": 0.93}, "Pb": {"Vzz_1e21_V_per_m2": 13.2, "asymmetry": 0.84}, "As1": {"Vzz_1e21_V_per_m2": 12.3, "asymmetry": 0.05, "Vzz_axis": "towards a neighbouring As", "isotope": "75As", "quadrupole_coupling_size_MHz": 92.6, "highest_NQR_line_MHz": 46.3}, "As2": {"Vzz_1e21_V_per_m2": 9.78, "asymmetry": 0.5, "Vzz_axis": "towards a neighbouring Pb", "isotope": "75As", "quadrupole_coupling_size_MHz": 73.6, "highest_NQR_line_MHz": 38.3}}}, "ground_state": {"method": "r²SCAN+rVV10", "program": "dft", "energy_above_hull_meV_per_atom": 35, "magnetic_order": "none"}, "notes_on_the_results": {"notes": ["By Löwdin's projections, As1's p orbital along the axis of Vzz holds 1.01 electrons, and the two across it 1.31 each on average; As2's p orbital along the axis of Vzz holds 1.25 electrons, and the two across it 1.46 each on average. These counts move charge from anions to cations, so they compare only between sites with like neighbours, and to about 0.03 electron. In our tests such counts followed large changes of a gradient, but not always those of about 10%.", "Where the asymmetry is near 1, Vzz's sign and axis say little.", "The remaining notes are on the crystal's structure and ground state.", "The crystal's relaxation moved far from the starting structure."]}, "run_times": {"this_property": ["r²SCAN+rVV10 single point with electric field gradients (10 atoms, 160 k-points): 18 s on 16 vCPUs (Intel Xeon).", "r²SCAN+rVV10 single point (10 atoms, 160 k-points): 19 s on 16 vCPUs (Intel Xeon).", "Together these used 9.9 vCPU-minutes."]}}